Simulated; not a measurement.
{"formula": "Pd5Sb2Te2", "space_group": "C2/m", "property": "band gap", "method": {"name": "HSE06, without phonons or spin–orbit coupling, but for the values that name the coupling", "program": "dft", "known_error": "In our tests HSE06 closed several narrow gaps, of up to 0.3 eV, and an optical one of 0.75 eV. A zero can also be false where the real crystal has a lower symmetry."}, "notes": ["The calculation keeps the crystal's symmetry, so it could miss a gap that needs orbitals or charges to order, or atoms to pair."], "structure": {"cell": {"a": 12.97, "b": 4.081, "c": 8.76, "beta": 123.24}, "sites": [["Pd", "2a", 0, 0, 0], ["Pd", "4i", 0.1001, 0, 0.7839], ["Pd", "4i", 0.4095, 0, 0.7162], ["Sb", "4i", 0.351, 0, 0.9773], ["Te", "4i", 0.1382, 0, 0.512]], "relaxed_in": "r²SCAN", "starting_structure": "a calculated one from the Alexandria database"}, "values": {"band_gap_eV": 0.0, "band_gap_with_spin_orbit_eV": 0.0}, "ground_state": {"method": "r²SCAN", "program": "dft", "energy_above_hull_meV_per_atom": 90, "band_gap_eV": 0.0, "band_gap_with_spin_orbit_eV": 0.0, "magnetic_order": "none"}, "notes_on_the_results": {"notes": ["When HSE06 is made self-consistent with spin–orbit coupling, there is still no gap."]}, "run_times": {"this_property": ["HSE06 single point with band energies (9 atoms, 81 k-points, bands at 12 k-points): 20 s on 16 vCPUs (AMD EPYC).", "HSE06 single point (9 atoms, 81 k-points): 10 s on 16 vCPUs (AMD EPYC).", "r²SCAN+SOC single point with band energies (9 atoms, 144 k-points, with a search for the band edges over many further k-points): 34 s on 16 vCPUs (AMD EPYC).", "HSE06+SOC single point with band energies (9 atoms, 81 k-points, bands at 4 k-points): 4.0 min on 32 vCPUs (Intel Xeon).", "Together these used 2.4 vCPU-hours."]}}